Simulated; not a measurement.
{"formula": "C20H14Te2", "space_group": "C2/c", "property": "band gap", "method": {"name": "HSE06, without phonons or spin–orbit coupling, but for the values that name the coupling", "program": "dft", "known_error": ""}, "notes": ["The change that spin–orbit coupling makes to the gap is from HSE06 made self-consistent with it.", "Coordinates of k are in the reciprocal axes of the conventional cell."], "structure": {"cell": {"a": 15.983, "b": 7.745, "c": 14.171, "beta": 115.74}, "sites": [["C", "8f", 0.0265, 0.228, 0.4019], ["C", "8f", 0.0563, 0.3964, 0.4242], ["C", "8f", 0.0796, 0.0907, 0.4644], ["C", "8f", 0.1417, 0.4354, 0.5124], ["C", "8f", 0.1616, 0.1236, 0.5502], ["C", "8f", 0.1773, 0.3956, 0.0407], ["C", "8f", 0.1944, 0.2946, 0.5767], ["C", "8f", 0.1905, 0.0043, 0.308], ["C", "8f", 0.222, 0.1704, 0.3336], ["C", "8f", 0.2411, 0.1337, 0.8719], ["H", "8f", 0.0385, 0.2003, 0.1652], ["H", "8f", 0.0544, 0.0404, 0.9437], ["H", "8f", 0.1389, 0.2885, 0.9919], ["H", "8f", 0.1264, 0.0223, 0.7391], ["H", "8f", 0.1834, 0.279, 0.2861], ["H", "8f", 0.203, 0.0193, 0.5996], ["H", "8f", 0.2151, 0.2645, 0.8518], ["Te", "8f", 0.0318, 0.4075, 0.6752]], "relaxed_in": "r²SCAN+rVV10", "starting_structure": "a measured one from the Crystallography Open Database"}, "values": {"band_gap_eV": 3.27, "gap_type": "direct", "valence_top_at": "zone-boundary point k = (0.5, 0.5, −0.5)", "conduction_bottom_at": "zone-boundary point k = (0.5, 0.5, −0.5)", "least_direct_gap_eV": 3.27, "band_gap_with_spin_orbit_eV": 3.23, "least_direct_gap_with_spin_orbit_eV": 3.23}, "ground_state": {"method": "r²SCAN+rVV10", "program": "dft", "energy_above_hull_meV_per_atom": 186, "band_gap_eV": 2.57, "band_gap_with_spin_orbit_eV": 2.55, "magnetic_order": "none"}, "notes_on_the_results": {"notes": ["The conduction bands are as low at a point near k = (0.67, 0.37, −0.56), to within 0.01 eV.", "The remaining notes are on the crystal's structure and ground state.", "Its volume ends 6% smaller than in the measured structure from which it began. The calculation leaves out thermal and zero-point expansion."]}, "run_times": {"this_property": ["HSE06 single point with band energies (72 atoms, 15 k-points, bands at 7 k-points): 40 s on 32 vCPUs (Intel Xeon).", "HSE06 single point with band energies (72 atoms, 9 k-points, bands at 3 k-points): 35 s on 16 vCPUs (Intel Xeon).", "HSE06+SOC single point with band energies (72 atoms, 9 k-points, bands at 3 k-points): 2.4 min on 32 vCPUs (AMD EPYC).", "Together these used 1.8 vCPU-hours."]}}